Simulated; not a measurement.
{"material": "amorphous Al₂O₃ on monolayer WS₂", "family": "amorphous insulators on monolayer channels", "design": {"channel": "WS2", "host": "Al", "guest": null, "share": 0.3, "nitrogen": 0}, "what": "one periodic stack of amorphous Al₂O₃ and monolayer WS₂, with two interfaces", "formula": "Al54W12H8O85S24", "method": "A stack is periodic, with one perfect trigonal prismatic sheet of 12 formula units between the two faces of a film of the insulator. The film was melted and quenched alone by the learned potential PET-MAD, with every mass set to 25 u, and four hydrogens on each face, which extra anions balance (two H₂O in an oxide). Restraints kept it within 21 Å, the anions apart, and each hydrogen on an anion near its face. That potential, with D3's dispersion, laid the sheet on the film and set the stack's height. Then r²SCAN+rVV10 relaxed its atoms for up to about eight steps at Γ, and r²SCAN at one other k-point lined up the sheet and the film's middle by the potentials at their atoms. The insulator's edges are medians over 6 cells of the glass alone, which PET-MAD quenched and r²SCAN relaxed. They are from PBE0 with 1/ε∞ of exact exchange, in one snapshot of PET-MAD's zero-point and 300 K vibrations. The sheet is cut from the 2H crystal, as r²SCAN+rVV10 relaxes that. Its edges are the free sheet's in HSE06, each moved as spin–orbit coupling moves r²SCAN's. The code is our DFT code, but for the crystal, the spin–orbit shifts and the glass's ε∞, which are VASP's.", "check_against_measurements": {"summary": "This method failed its check, against 20 barriers for holes by photoemission on MoS₂ and WS₂ of one or more layers. A change of insulator was 1.31 eV off (root mean square), where 0.5 was allowed and predicting no change gives 1.28. The values were 1.0 eV off, and the worst, one each of TiO₂ and ZnO, 2.5 eV. Three changes of channel on silica were 0.95 eV off, against 0.57. Six conduction edges by internal photoemission were from 0.4 eV too low to 1.4 eV too high. These figures are from before hydrogen was tethered to the anions in the melt. The channel's gap, which the barrier for electrons subtracts, is unchecked, as are the density, the permittivity and the bonds.", "properties": {}}, "caveats": ["The barriers rest on the dipoles of the film's faces, which the potential and the assumed amount of hydrogen set, and the standard errors leave that out. The potential feels no long-range field, and nothing keeps a film unpolarised. So a stack's barriers are for the film's middle, between faces whose own can differ by 2 eV. An insulator that is grown on a sheet may meet it quite differently, and its screening of the sheet's gap isn't included.", "A stack has a gap if r²SCAN gives it over 0.3 eV at its one k-point. The others are averaged in, and the mean is unsound if they are the majority.", "By our own rule, a cell is partly crystallised if its cations' strongest Bragg peak is over half a perfect crystal's. Glassy ones have 0.15 to 0.4 of it, and some lie between.", "The hybrid's gaps of these glasses can miss those of real films by about 2 eV either way. Silica's is 9.9 eV against a measured 8.9 (Afanas'ev and Stesmans, 2000).", "The quick quench leaves defects in some films, such as molecules of water, or silicon with under four anions."], "against_photoemission": "In this design's mean, the barrier for holes is 0.54 eV above one group's measured value.", "this_stack": {"electron_barrier_ev": 1.413, "hole_barrier_ev": 3.747, "r2scan_gap_at_one_k_point_ev": 2.442}, "mean_of_all_stacks": {"electron_barrier_ev": 1.828, "hole_barrier_ev": 3.332, "percent_with_a_gap": 100.0}, "partly_crystallised": false, "strongest_bragg_peak_of_the_cations": 0.279, "closest_pair_across_without_hydrogen": {"atoms": "S–O", "angstrom": 2.85}, "hydrogens_on_no_anion": 0, "quench_ps": 14.4, "structure_from_learned_potential": {"lattice_angstrom": [[10.97, 0.0, 0.0], [-5.485, 9.5, 0.0], [0.0, 0.0, 27.053]], "sites_fractional": [["W", 0.1463, 0.6773, 0.0574], ["S", 0.8111, 0.3432, 0.0005], ["S", 0.8115, 0.3428, 0.1154], ["W", 0.3125, 0.0105, 0.0565], ["S", 0.979, 0.6763, 0.9998], ["S", 0.9799, 0.6777, 0.1153], ["W", 0.1451, 0.1775, 0.057], ["S", 0.813, 0.8437, 0.9996], ["S", 0.813, 0.8436, 0.115], ["W", 0.312, 0.5102, 0.0571], ["S", 0.9788, 0.1778, 0.9994], ["S", 0.9793, 0.1773, 0.115], ["W", 0.4793, 0.844, 0.0569], ["S", 0.1448, 0.5098, 0.9996], ["S", 0.1459, 0.5105, 0.1152], ["W", 0.4788, 0.3442, 0.0563], ["S", 0.1448, 0.0101, 0.9993], ["S", 0.1465, 0.0114, 0.1145], ["W", 0.6469, 0.677, 0.0572], ["S", 0.3115, 0.3439, 0.9991], ["S", 0.3126, 0.3441, 0.1144], ["W", 0.813, 0.0104, 0.0571], ["S", 0.4798, 0.6766, 0.9995], ["S", 0.4796, 0.6772, 0.1145], ["W", 0.6448, 0.1767, 0.0573], ["S", 0.3126, 0.8434, 0.9991], ["S", 0.3138, 0.8458, 0.1144], ["W", 0.8123, 0.5102, 0.0577], ["S", 0.4796, 0.1772, 0.9987], ["S", 0.477, 0.1781, 0.1135], ["W", 0.979, 0.8432, 0.0574], ["S", 0.647, 0.5109, 0.9993], ["S", 0.6446, 0.5094, 0.1148], ["W", 0.9784, 0.3434, 0.0575], ["S", 0.6465, 0.0111, 0.9993], ["S", 0.646, 0.0102, 0.1144], ["Al", 0.5481, 0.1363, 0.2632], ["O", 0.1628, 0.6116, 0.6641], ["Al", 0.4971, 0.1213, 0.6006], ["O", 0.6732, 0.8666, 0.5876], ["O", 0.3476, 0.6889, 0.5599], ["Al", 0.59, 0.0831, 0.4117], ["O", 0.0001, 0.4041, 0.767], ["O", 0.8426, 0.9805, 0.7877], ["Al", 0.8481, 0.0849, 0.8401], ["Al", 0.7668, 0.2991, 0.3285], ["Al", 0.1168, 0.0766, 0.4613], ["Al", 0.2974, 0.3265, 0.3682], ["Al", 0.767, 0.5831, 0.8442], ["O", 0.4458, 0.7918, 0.6579], ["Al", 0.1074, 0.9787, 0.3554], ["O", 0.443, 0.1414, 0.665], ["O", 0.3575, 0.5926, 0.2272], ["Al", 0.6436, 0.134, 0.7776], ["Al", 0.0833, 0.1452, 0.6657], ["O", 0.905, 0.6579, 0.3513], ["Al", 0.7533, 0.8829, 0.447], ["O", 0.1022, 0.4177, 0.583], ["O", 0.0193, 0.2071, 0.8462], ["O", 0.9388, 0.4319, 0.3409], ["O", 0.9758, 0.3025, 0.4325], ["Al", 0.6879, 0.8041, 0.804], ["O", 0.9158, 0.5451, 0.8272], ["O", 0.1689, 0.0893, 0.7078], ["O", 0.6832, 0.7574, 0.4946], ["O", 0.9058, 0.3786, 0.6658], ["O", 0.2303, 0.7365, 0.7936], ["O", 0.3739, 0.5939, 0.7423], ["O", 0.5366, 0.4516, 0.4648], ["O", 0.2725, 0.5027, 0.4795], ["O", 0.6289, 0.8319, 0.7406], ["Al", 0.5419, 0.4096, 0.3122], ["O", 0.9195, 0.3665, 0.9013], ["O", 0.1695, 0.9833, 0.4191], ["Al", 0.9511, 0.3719, 0.5434], ["O", 0.2061, 0.1569, 0.3349], ["Al", 0.5854, 0.3337, 0.4218], ["Al", 0.9674, 0.6149, 0.5277], ["Al", 0.2582, 0.5046, 0.5454], ["Al", 0.7563, 0.7297, 0.5477], ["O", 0.7654, 0.4943, 0.4271], ["O", 0.8808, 0.4738, 0.573], ["Al", 0.8018, 0.7446, 0.3527], ["O", 0.7398, 0.9151, 0.8696], ["O", 0.2147, 0.3094, 0.7692], ["O", 0.3228, 0.8695, 0.4787], ["O", 0.3078, 0.367, 0.5432], ["O", 0.4185, 0.3179, 0.7303], ["O", 0.423, 0.9529, 0.2767], ["Al", 0.1345, 0.5102, 0.3446], ["Al", 0.3155, 0.9226, 0.7772], ["O", 0.6868, 0.1472, 0.2968], ["Al", 0.802, 0.3622, 0.8579], ["O", 0.1743, 0.8856, 0.3207], ["O", 0.1956, 0.516, 0.8287], ["O", 0.9331, 0.0246, 0.4585], ["Al", 0.2415, 0.6402, 0.258], ["O", 0.1463, 0.1057, 0.6119], ["O", 0.1524, 0.0481, 0.5233], ["Al", 0.0943, 0.9186, 0.5783], ["O", 0.6658, 0.434, 0.6597], ["Al", 0.3596, 0.3987, 0.4781], ["O", 0.4918, 0.1525, 0.4478], ["O", 0.7272, 0.7364, 0.41], ["O", 0.45, 0.5222, 0.6681], ["O", 0.3795, 0.417, 0.3063], ["O", 0.5797, 0.1508, 0.2007], ["Al", 0.2721, 0.174, 0.2714], ["O", 0.6767, 0.292, 0.7428], ["Al", 0.5006, 0.8245, 0.5948], ["O", 0.7122, 0.6623, 0.8013], ["O", 0.4528, 0.227, 0.2788], ["Al", 0.3259, 0.8689, 0.3315], ["Al", 0.295, 0.8184, 0.538], ["Al", 0.775, 0.3821, 0.6242], ["O", 0.6909, 0.7304, 0.6675], ["Al", 0.7972, 0.8767, 0.6299], ["O", 0.2753, 0.0506, 0.7936], ["Al", 0.7076, 0.609, 0.4588], ["Al", 0.2741, 0.4191, 0.2576], ["Al", 0.2731, 0.7862, 0.6635], ["O", 0.6389, 0.5823, 0.5791], ["O", 0.7019, 0.0192, 0.4372], ["O", 0.2781, 0.8925, 0.7132], ["O", 0.1516, 0.3305, 0.6755], ["Al", 0.1229, 0.4663, 0.4411], ["O", 0.4346, 0.941, 0.5802], ["Al", 0.0718, 0.5687, 0.8047], ["O", 0.0985, 0.5871, 0.404], ["O", 0.1478, 0.4625, 0.2794], ["Al", 0.8749, 0.1557, 0.4651], ["O", 0.229, 0.265, 0.2291], ["O", 0.7698, 0.1352, 0.7324], ["Al", 0.325, 0.4203, 0.7162], ["O", 0.8675, 0.2018, 0.5252], ["O", 0.7557, 0.1887, 0.8303], ["Al", 0.5169, 0.7027, 0.6967], ["O", 0.2481, 0.2511, 0.4407], ["O", 0.6742, 0.2107, 0.6087], ["Al", 0.8529, 0.3195, 0.7263], ["O", 0.4204, 0.9591, 0.3843], ["O", 0.845, 0.6618, 0.5064], ["O", 0.0383, 0.5144, 0.4999], ["O", 0.5028, 0.738, 0.8298], ["O", 0.6819, 0.253, 0.387], ["Al", 0.2633, 0.0199, 0.677], ["Al", 0.0879, 0.4408, 0.6481], ["Al", 0.268, 0.1974, 0.5626], ["O", 0.1134, 0.7751, 0.5484], ["O", 0.6777, 0.6145, 0.3099], ["Al", 0.331, 0.9885, 0.4374], ["O", 0.4911, 0.9848, 0.786], ["Al", 0.8222, 0.5877, 0.292], ["Al", 0.2658, 0.18, 0.7633], ["O", 0.9066, 0.8471, 0.5876], ["O", 0.2672, 0.6905, 0.3219], ["O", 0.2162, 0.434, 0.381], ["O", 0.1969, 0.8955, 0.6291], ["O", 0.8953, 0.0201, 0.6725], ["Al", 0.9213, 0.5381, 0.3899], ["O", 0.2114, 0.7616, 0.2301], ["Al", 0.6118, 0.5582, 0.6405], ["Al", 0.7889, 0.9882, 0.7282], ["Al", 0.3417, 0.6558, 0.7979], ["O", 0.8231, 0.708, 0.8924], ["O", 0.9317, 0.9172, 0.3471], ["O", 0.4163, 0.1892, 0.5662], ["O", 0.1711, 0.0027, 0.2387], ["O", 0.7074, 0.4068, 0.2986], ["Al", 0.1071, 0.8224, 0.2574], ["O", 0.4811, 0.3519, 0.3747], ["Al", 0.5505, 0.2964, 0.7015], ["Al", 0.1033, 0.3411, 0.8065], ["O", 0.6711, 0.4034, 0.8601], ["O", 0.9361, 0.696, 0.249], ["H", 0.6564, 0.1373, 0.1913], ["H", 0.1457, 0.0247, 0.207], ["H", 0.416, 0.6304, 0.1981], ["H", 0.3613, 0.898, 0.2485], ["H", 0.9797, 0.4497, 0.9186], ["H", 0.7829, 0.8702, 0.8886], ["H", 0.8579, 0.6896, 0.9223], ["H", 0.5143, 0.7802, 0.8619]]}, "structure_after_r2scan": {"lattice_angstrom": [[10.97, 0.0, 0.0], [-5.485, 9.5, 0.0], [0.0, 0.0, 27.053]], "sites_fractional": [["W", 0.1366, 0.693, 0.0534], ["S", 0.8008, 0.3592, 0.9957], ["S", 0.8013, 0.3581, 0.1114], ["W", 0.3026, 0.0263, 0.0525], ["S", 0.9694, 0.6915, 0.9959], ["S", 0.9697, 0.6929, 0.1114], ["W", 0.1355, 0.1931, 0.0526], ["S", 0.803, 0.8593, 0.9949], ["S", 0.8025, 0.8594, 0.1109], ["W", 0.3023, 0.5253, 0.0526], ["S", 0.969, 0.1933, 0.9945], ["S", 0.969, 0.1923, 0.1109], ["W", 0.4691, 0.8594, 0.0525], ["S", 0.1352, 0.5261, 0.9953], ["S", 0.136, 0.5255, 0.1111], ["W", 0.4686, 0.3593, 0.0522], ["S", 0.135, 0.0256, 0.9948], ["S", 0.1361, 0.0266, 0.1107], ["W", 0.6364, 0.6924, 0.0527], ["S", 0.3018, 0.3591, 0.9942], ["S", 0.3026, 0.3594, 0.1105], ["W", 0.8031, 0.026, 0.0525], ["S", 0.4695, 0.6925, 0.9946], ["S", 0.4692, 0.6924, 0.1104], ["W", 0.6345, 0.1923, 0.053], ["S", 0.3021, 0.8588, 0.9947], ["S", 0.3038, 0.8607, 0.1109], ["W", 0.8018, 0.5254, 0.0536], ["S", 0.4689, 0.1925, 0.9942], ["S", 0.4675, 0.1934, 0.1103], ["W", 0.969, 0.859, 0.0531], ["S", 0.6369, 0.5262, 0.9947], ["S", 0.6343, 0.5251, 0.1111], ["W", 0.9682, 0.3588, 0.0531], ["S", 0.6359, 0.0264, 0.9946], ["S", 0.6363, 0.0252, 0.1101], ["Al", 0.5515, 0.1354, 0.2628], ["O", 0.1628, 0.6058, 0.6652], ["Al", 0.4982, 0.1172, 0.6028], ["O", 0.6734, 0.8632, 0.59], ["O", 0.3487, 0.6851, 0.561], ["Al", 0.5927, 0.0789, 0.4128], ["O", 0.0009, 0.3966, 0.7691], ["O", 0.8431, 0.9759, 0.7889], ["Al", 0.8504, 0.0789, 0.8419], ["Al", 0.7702, 0.2941, 0.3285], ["Al", 0.1197, 0.0728, 0.4625], ["Al", 0.301, 0.3238, 0.3688], ["Al", 0.7733, 0.5831, 0.8448], ["O", 0.4453, 0.7854, 0.6595], ["Al", 0.1099, 0.9759, 0.356], ["O", 0.4452, 0.1362, 0.6676], ["O", 0.3601, 0.5899, 0.2276], ["Al", 0.6451, 0.1285, 0.7792], ["Al", 0.0831, 0.1393, 0.667], ["O", 0.9075, 0.6538, 0.3524], ["Al", 0.7564, 0.878, 0.4485], ["O", 0.1032, 0.4122, 0.5843], ["O", 0.0226, 0.1976, 0.8482], ["O", 0.942, 0.4281, 0.3413], ["O", 0.9809, 0.2985, 0.4343], ["Al", 0.6884, 0.7996, 0.8055], ["O", 0.9163, 0.544, 0.8247], ["O", 0.1702, 0.0848, 0.7088], ["O", 0.6884, 0.7537, 0.4963], ["O", 0.9063, 0.3738, 0.6674], ["O", 0.2319, 0.7309, 0.7954], ["O", 0.3753, 0.5886, 0.7438], ["O", 0.5394, 0.4476, 0.4658], ["O", 0.2771, 0.5003, 0.4803], ["O", 0.6292, 0.8263, 0.7418], ["Al", 0.5451, 0.407, 0.3131], ["O", 0.9395, 0.3737, 0.8953], ["O", 0.1722, 0.9799, 0.4198], ["Al", 0.9522, 0.3666, 0.5447], ["O", 0.2094, 0.1539, 0.3355], ["Al", 0.5884, 0.3298, 0.4224], ["Al", 0.9715, 0.6103, 0.5294], ["Al", 0.2584, 0.5009, 0.5462], ["Al", 0.7601, 0.7214, 0.5487], ["O", 0.7676, 0.4888, 0.4277], ["O", 0.8833, 0.4696, 0.5746], ["Al", 0.8047, 0.7413, 0.3535], ["O", 0.7427, 0.9095, 0.8711], ["O", 0.2146, 0.3043, 0.7707], ["O", 0.3262, 0.8681, 0.4803], ["O", 0.3083, 0.3629, 0.5443], ["O", 0.4188, 0.3133, 0.7318], ["O", 0.4265, 0.9521, 0.2772], ["Al", 0.1381, 0.5071, 0.3454], ["Al", 0.3159, 0.9167, 0.7792], ["O", 0.6913, 0.145, 0.2954], ["Al", 0.8073, 0.3617, 0.8578], ["O", 0.1773, 0.8836, 0.3212], ["O", 0.1981, 0.5108, 0.8301], ["O", 0.9357, 0.0201, 0.4597], ["Al", 0.2443, 0.6372, 0.2587], ["O", 0.1431, 0.1004, 0.6124], ["O", 0.1548, 0.0433, 0.5244], ["Al", 0.0958, 0.9148, 0.5801], ["O", 0.6662, 0.4287, 0.6614], ["Al", 0.3624, 0.395, 0.4793], ["O", 0.4951, 0.1491, 0.4484], ["O", 0.7312, 0.732, 0.4113], ["O", 0.449, 0.5162, 0.669], ["O", 0.3834, 0.4159, 0.3073], ["O", 0.5788, 0.1539, 0.2], ["Al", 0.2752, 0.1707, 0.2718], ["O", 0.6781, 0.2874, 0.7448], ["Al", 0.5011, 0.8208, 0.5965], ["O", 0.7109, 0.6568, 0.8026], ["O", 0.4555, 0.2244, 0.2798], ["Al", 0.329, 0.8671, 0.3318], ["Al", 0.2967, 0.8154, 0.5395], ["Al", 0.7761, 0.3778, 0.6257], ["O", 0.6912, 0.7234, 0.6687], ["Al", 0.7975, 0.8699, 0.6311], ["O", 0.2759, 0.0455, 0.7946], ["Al", 0.7108, 0.6039, 0.4597], ["Al", 0.2784, 0.4171, 0.2582], ["Al", 0.2732, 0.78, 0.6653], ["O", 0.6413, 0.5758, 0.5804], ["O", 0.7044, 0.0143, 0.4382], ["O", 0.2792, 0.8862, 0.715], ["O", 0.151, 0.3244, 0.6771], ["Al", 0.128, 0.4623, 0.4417], ["O", 0.4352, 0.937, 0.582], ["Al", 0.0739, 0.5626, 0.8062], ["O", 0.101, 0.5819, 0.4049], ["O", 0.1521, 0.46, 0.2804], ["Al", 0.8776, 0.1512, 0.4661], ["O", 0.2334, 0.2631, 0.23], ["O", 0.7708, 0.1303, 0.7334], ["Al", 0.3253, 0.4152, 0.7179], ["O", 0.8673, 0.197, 0.526], ["O", 0.7585, 0.1847, 0.8317], ["Al", 0.5173, 0.6968, 0.6981], ["O", 0.2504, 0.2471, 0.4421], ["O", 0.6756, 0.207, 0.6098], ["Al", 0.8544, 0.3149, 0.7281], ["O", 0.423, 0.9553, 0.3852], ["O", 0.8477, 0.6544, 0.5074], ["O", 0.0427, 0.5103, 0.5018], ["O", 0.5044, 0.7336, 0.8315], ["O", 0.6849, 0.2474, 0.3872], ["Al", 0.2653, 0.0143, 0.6795], ["Al", 0.0881, 0.4348, 0.6495], ["Al", 0.2672, 0.1932, 0.5642], ["O", 0.1155, 0.7716, 0.5498], ["O", 0.6805, 0.6107, 0.3111], ["Al", 0.3337, 0.9853, 0.4383], ["O", 0.4922, 0.9802, 0.7872], ["Al", 0.8248, 0.5834, 0.2929], ["Al", 0.2654, 0.175, 0.7648], ["O", 0.907, 0.8398, 0.5891], ["O", 0.2703, 0.6883, 0.3227], ["O", 0.2193, 0.4303, 0.3819], ["O", 0.1973, 0.8917, 0.631], ["O", 0.8958, 0.0127, 0.6742], ["Al", 0.9241, 0.5335, 0.3906], ["O", 0.213, 0.7579, 0.2311], ["Al", 0.6109, 0.5514, 0.6417], ["Al", 0.7888, 0.9826, 0.7294], ["Al", 0.3437, 0.651, 0.7996], ["O", 0.8374, 0.7168, 0.8902], ["O", 0.9343, 0.9138, 0.3481], ["O", 0.4151, 0.1848, 0.5697], ["O", 0.172, 0.9999, 0.2393], ["O", 0.71, 0.4029, 0.3], ["Al", 0.1094, 0.82, 0.2577], ["O", 0.4839, 0.3484, 0.3755], ["Al", 0.5518, 0.2921, 0.7037], ["Al", 0.1045, 0.3347, 0.8094], ["O", 0.6799, 0.4061, 0.8647], ["O", 0.938, 0.6941, 0.2503], ["H", 0.6562, 0.142, 0.1901], ["H", 0.144, 0.023, 0.2083], ["H", 0.4219, 0.6312, 0.1997], ["H", 0.3657, 0.8975, 0.2489], ["H", 0.9954, 0.4525, 0.9164], ["H", 0.7871, 0.863, 0.8887], ["H", 0.8871, 0.7106, 0.9184], ["H", 0.5143, 0.7698, 0.8646]]}, "definitions": "The barrier for holes is the channel's valence edge less the insulator's, and that for electrons is the insulator's conduction edge less the channel's. By our own rule, the glass's valence edge passes over one filled level for every 20 anions, which in oxides usually puts it 0.2 to 0.7 eV under the highest, and with nitrogen can put it further. Its conduction edge passes over up to as many empty levels that are spread over fewer than ten atoms.", "run_times": ["r²SCAN and HSE06 on the channel in our DFT code, 2 runs (3 to 12 atoms): 22 to 28 s each on 16 vCPUs (AMD EPYC, Intel Xeon).", "melt, quench and vibrations of the glass with PET-MAD, 6 runs (125 atoms): 1,840 to 2,189 s each on 4 vCPUs (Intel Xeon).", "r²SCAN relaxation of the glass in our DFT code, 6 runs (125 atoms): 111 to 282 s each on 16 vCPUs (AMD EPYC, Intel Xeon).", "levels of the glass in our DFT code, once with HSE06 and twice with dielectric-dependent PBE0, 6 runs (125 atoms): 141 to 354 s each on 16 vCPUs (AMD EPYC, Intel Xeon).", "melt and quench of the film with PET-MAD, 16 runs (147 atoms): 1,291 to 2,036 s each on 4 vCPUs (AMD EPYC, Intel Xeon).", "relaxation of the sheet on the film with PET-MAD and D3, 16 runs (183 atoms): 324 to 704 s each on 4 vCPUs (AMD EPYC, Intel Xeon).", "r²SCAN+rVV10 relaxation of the stack in our DFT code, 16 runs (183 atoms): 49 to 103 s each on 16 vCPUs (AMD EPYC, Intel Xeon)."]}